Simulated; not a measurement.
{"material": "amorphous B₅₇Si₄₃ oxide", "family": "silicate glasses and oxynitrides", "design": {"base": "B", "second": "Si", "second_percent": 43, "third": null, "third_percent": 0, "fourth": null, "fourth_percent": 0, "nitrogen": 0}, "nominal_atomic_percent": {"B": 20.99, "O": 63.17, "Si": 15.84}, "method": "One cell of this glass, which learned potentials quenched from the melt and DFT then relaxed. One cell's values scatter about the glass's. Springs kept the hot anions from pairing. So fast a quench leaves more disorder than a real glass has, and the composition may really crystallise or unmix. VASP then calculated the cells in r²SCAN+rVV10 at one k-point, without spin. A learned potential proposes how the ions follow a strain or a field, and directions in which it slides are pinned. That can leave one cell's modulus a fifth too high. The moduli are Voigt's averages, an upper bound. Neighbours are counted within 1.32 times the cation's usual distance to its three nearest anions, and their means are over the cations. The mean bond length averages each kind of bond's median. The formation energy is from the elements' crystals and molecules, with no correction. The electrons' responses are plain r²SCAN's. The spectrum is of independent electrons on a finer mesh, with the empty bands raised by HSE06's shift. Tauc's line is fitted where α is 30,000 to 200,000 per cm, and no gap is given where it ends well below the cells' lowest transitions. The index is at 633 nm, from ε∞ in a finite field, with that spectrum's dispersion.", "check_against_measurements": {"summary": "Against measurements on dense films and bulk glasses of oxides and oxynitrides, this method's mean error, and its root-mean-square error in a change, were: density 1% low and 5% (45 cases); Young's modulus 18% low and 21% (29 cases); index 1% high and 3% (34 cases); dielectric constant κ 3% low and 37% (76 cases); Tauc gap 13% low and 23% (31 cases, and 1 with no value). Over amorphous materials of all sorts, they were 1% high and 2% for 50 bond lengths, and 1% high and 13% for 53 coordination numbers. No formation energy or thermal conductivity was compared.", "properties": {"density": {"bar": "met", "least_change_taken_as_resolved": "12%"}, "Young's modulus": {"bar": "missed, with an error in a change of 21% (23% among films), against a bar of 11% and 64% for predicting no change", "least_change_taken_as_resolved": "26%"}, "refractive index": {"bar": "missed, with an error in a change of 4.1% among films, against a bar of 3.5% and 19% for predicting no change", "least_change_taken_as_resolved": "7%"}, "dielectric constant κ": {"bar": "missed, with an error in a change of 37% (45% among films), against a bar of 15% and 90% for predicting no change", "least_change_taken_as_resolved": "57%"}, "Tauc gap": {"bar": "missed, with an error in a change of 23%, against a bar of 9% and 39% for predicting no change", "least_change_taken_as_resolved": "26%"}, "mean bond length": {"bar": "missed, with an error in a change of 2.7% among films, against a bar of 2% and 22% for predicting no change", "least_change_taken_as_resolved": "4%"}, "mean coordination number": {"bar": "missed, with an error in a change of 13% (15% among films), against a bar of 10% and 69% for predicting no change", "least_change_taken_as_resolved": "17%"}}}, "atoms_in_the_cell": {"B": 22, "O": 65, "Si": 16}, "density_g_per_cm3": 2.026, "youngs_modulus_gpa": 36.146, "mean_coordination": 3.395, "mean_bond_length_angstrom": 1.491, "formation_energy_ev_per_atom": -2.712, "static_dielectric_constant": 3.678, "refractive_index": 1.461, "tauc_gap_ev": 7.962, "bulk_modulus_gpa": 23.612, "shear_modulus_gpa": 14.518, "electronic_dielectric_constant": 2.112, "hse06_gap_between_levels_at_gamma_ev": 7.401, "failures": [], "structure_from_the_learned_potential": {"cubic_cell_side_angstrom": 11.213, "positions_angstrom": {"B": [[10.01, 9.186, 2.094], [0.187, 7.407, 0.336], [10.063, 5.12, 5.651], [6.144, 0.234, 10.532], [3.382, 3.112, 10.634], [10.888, 10.02, 6.25], [11.151, 1.509, 0.129], [2.263, 2.533, 4.895], [5.26, 0.982, 2.878], [3.386, 10.745, 1.79], [5.911, 7.383, 1.089], [1.213, 8.652, 4.93], [4.503, 2.063, 8.626], [8.256, 10.531, 9.49], [9.93, 5.577, 0.876], [1.556, 3.839, 0.72], [3.957, 0.732, 4.908], [8.225, 9.863, 3.448], [0.751, 6.263, 4.394], [9.754, 9.103, 10.893], [6.602, 7.994, 3.357], [9.563, 5.5, 9.497]], "O": [[1.534, 7.436, 0.174], [3.75, 2.211, 9.682], [9.364, 5.477, 10.843], [9.245, 6.113, 6.098], [10.938, 0.487, 3.06], [9.263, 9.293, 0.949], [6.377, 1.567, 2.374], [0.449, 7.562, 4.667], [8.359, 11.202, 3.661], [7.088, 9.23, 6.152], [8.485, 5.691, 8.686], [0.424, 0.291, 0.507], [11.055, 1.901, 10.05], [11.087, 1.973, 7.49], [11.055, 5.308, 4.727], [8.191, 2.58, 0.719], [0.974, 2.813, 5.233], [5.964, 3.81, 1.136], [5.902, 1.491, 11.024], [2.949, 3.42, 4.11], [4.601, 0.06, 2.087], [2.344, 2.778, 0.252], [5.116, 10.588, 10.217], [6.119, 7.424, 4.487], [2.79, 10.008, 7.263], [6.993, 9.31, 3.347], [9.366, 9.093, 3.276], [6.774, 6.724, 6.923], [5.37, 6.31, 0.449], [3.995, 4.32, 10.786], [9.583, 4.655, 1.817], [8.829, 8.097, 7.755], [9.388, 9.868, 9.849], [10.775, 6.594, 1.255], [0.587, 9.828, 5.248], [1.733, 0.641, 8.781], [0.111, 10.274, 7.512], [4.222, 10.642, 5.195], [5.166, 1.863, 7.624], [7.983, 10.614, 8.162], [2.228, 11.106, 2.44], [2.829, 1.372, 5.354], [4.656, 8.342, 6.487], [1.542, 9.086, 9.288], [4.835, 1.374, 4.091], [1.433, 4.081, 2.04], [9.959, 1.34, 5.318], [7.449, 11.072, 10.43], [9.902, 3.853, 6.128], [3.778, 8.158, 10.077], [10.793, 5.297, 8.918], [3.317, 9.818, 0.79], [10.754, 2.415, 1.066], [3.857, 5.013, 2.205], [0.99, 4.684, 11.028], [9.17, 2.446, 3.146], [6.596, 7.198, 2.244], [9.556, 9.931, 6.026], [0.175, 9.362, 2.028], [1.948, 5.91, 3.831], [2.571, 8.579, 4.991], [1.541, 3.512, 8.765], [10.637, 8.105, 10.642], [1.993, 6.295, 9.138], [5.727, 8.635, 0.588]], "Si": [[8.341, 6.599, 7.356], [1.083, 4.954, 9.423], [6.139, 7.925, 6.028], [4.796, 4.877, 0.893], [4.492, 9.299, 10.988], [9.596, 1.023, 3.788], [2.211, 7.75, 9.925], [0.817, 1.997, 8.771], [0.669, 10.922, 2.019], [1.558, 10.32, 8.235], [10.807, 2.517, 6.014], [3.55, 9.412, 5.988], [9.405, 3.058, 1.677], [8.392, 9.5, 7.058], [2.552, 4.611, 3.086], [6.621, 2.348, 0.991]]}}, "structure_relaxed_by_dft": {"cubic_cell_side_angstrom": 11.229, "positions_angstrom": {"B": [[10.053, 9.211, 2.115], [0.207, 7.431, 0.364], [10.078, 5.137, 5.649], [6.185, 0.23, 10.549], [3.358, 3.088, 10.653], [10.902, 10.049, 6.227], [11.174, 1.501, 0.128], [2.252, 2.53, 4.903], [5.279, 1.003, 2.888], [3.396, 10.785, 1.798], [5.88, 7.379, 1.09], [1.22, 8.694, 4.912], [4.405, 1.911, 8.634], [8.309, 10.558, 9.499], [9.961, 5.599, 0.894], [1.532, 3.829, 0.737], [3.977, 0.741, 4.936], [8.239, 9.863, 3.438], [0.756, 6.291, 4.387], [9.812, 9.155, 10.916], [6.606, 7.989, 3.356], [9.587, 5.522, 9.527]], "O": [[1.558, 7.463, 0.19], [3.739, 2.175, 9.718], [9.402, 5.514, 10.874], [9.275, 6.132, 6.123], [10.95, 0.489, 3.065], [9.331, 9.375, 0.957], [6.391, 1.595, 2.371], [0.462, 7.594, 4.669], [8.377, 11.206, 3.643], [7.096, 9.246, 6.171], [8.51, 5.733, 8.714], [0.431, 0.286, 0.523], [11.074, 1.874, 10.058], [11.085, 2.009, 7.504], [11.078, 5.334, 4.732], [8.211, 2.6, 0.724], [0.957, 2.794, 5.236], [5.959, 3.816, 1.107], [5.943, 1.494, 11.025], [2.932, 3.432, 4.127], [4.61, 0.09, 2.093], [2.319, 2.766, 0.262], [5.151, 10.601, 10.235], [6.144, 7.431, 4.502], [2.787, 9.986, 7.279], [7.012, 9.301, 3.337], [9.38, 9.086, 3.277], [6.799, 6.74, 6.939], [5.334, 6.312, 0.44], [3.969, 4.298, 10.792], [9.616, 4.662, 1.823], [8.852, 8.129, 7.759], [9.452, 9.911, 9.86], [10.809, 6.615, 1.281], [0.585, 9.873, 5.216], [1.731, 0.647, 8.758], [0.113, 10.28, 7.494], [4.247, 10.666, 5.225], [4.991, 1.599, 7.612], [8.026, 10.643, 8.168], [2.239, 11.14, 2.453], [2.829, 1.369, 5.36], [4.663, 8.345, 6.486], [1.525, 9.113, 9.311], [4.86, 1.378, 4.111], [1.411, 4.06, 2.06], [9.962, 1.328, 5.328], [7.487, 11.082, 10.438], [9.905, 3.861, 6.104], [3.773, 8.203, 10.077], [10.813, 5.294, 8.943], [3.326, 9.865, 0.787], [10.777, 2.43, 1.048], [3.838, 4.988, 2.188], [0.991, 4.693, 11.057], [9.201, 2.447, 3.144], [6.568, 7.184, 2.247], [9.565, 9.956, 6.009], [0.207, 9.376, 2.065], [1.947, 5.934, 3.808], [2.581, 8.629, 4.976], [1.549, 3.512, 8.801], [10.672, 8.129, 10.685], [1.985, 6.318, 9.166], [5.7, 8.64, 0.604]], "Si": [[8.367, 6.624, 7.374], [1.087, 4.962, 9.45], [6.153, 7.934, 6.042], [4.777, 4.87, 0.874], [4.493, 9.329, 11.003], [9.604, 1.021, 3.792], [2.208, 7.777, 9.943], [0.808, 2.001, 8.777], [0.682, 10.943, 2.04], [1.551, 10.33, 8.237], [10.802, 2.518, 6.015], [3.565, 9.429, 5.997], [9.433, 3.067, 1.68], [8.413, 9.529, 7.055], [2.536, 4.611, 3.089], [6.639, 2.366, 0.982]]}}, "run_times": ["melt and quench on the learned potential PET-MAD-S 1.6, 6 runs (98 to 103 atoms): 3,019 to 7,441 s each on 4 vCPUs (AMD EPYC, Intel Xeon).", "r²SCAN+rVV10 relaxation in VASP, 6 runs (98 to 103 atoms): 273 to 1,278 s each on 16 vCPUs (AMD EPYC, Intel Xeon).", "r²SCAN response to a field in VASP, 4 runs (98 to 103 atoms): 840 to 1,864 s each on 16 vCPUs (AMD EPYC, Intel Xeon).", "r²SCAN response to a field in VASP (again, by damped steps, as the Born charges had missed their sum rule), 3 runs (98 to 103 atoms): 947 to 5,569 s each on 16 vCPUs (AMD EPYC, Intel Xeon).", "r²SCAN+rVV10 force constants in VASP, 4 runs (98 to 103 atoms): 379 to 1,531 s each on 16 vCPUs (AMD EPYC, Intel Xeon).", "r²SCAN+rVV10 elastic constants in VASP, 5 runs (98 to 103 atoms): 653 to 1,144 s each on 16 vCPUs (AMD EPYC, Intel Xeon).", "HSE06 levels in VASP, 4 runs (98 to 103 atoms): 123 to 183 s each on 16 vCPUs (AMD EPYC, Intel Xeon).", "r²SCAN optical spectrum in VASP, 4 runs (98 to 103 atoms): 406 to 687 s each on 16 vCPUs (AMD EPYC, Intel Xeon).", "r²SCAN+rVV10 elastic constants in VASP, with no result: 705 s on 16 vCPUs (AMD EPYC)."]}